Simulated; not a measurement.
{"formula": "HfTa4Ir5", "space_group": "P4/mmm", "property": "orbital make-up of the electronic states", "method": {"name": "r²SCAN, with Löwdin's projections of the states", "program": "our DFT code", "known_error": "In our tests on 61 crystals, our DFT code and VASP agreed within 0.05 eV on a centre and 1 point on a share nine times in ten, but another choice of orbitals often changes a share by 10 to 60% of itself, and typically moves a centre by 0.1 eV, or by 0.3 for an early metal's d and 0.7 for a metal's p."}, "notes": ["Our DFT code projects the states on free atoms' orbitals, made orthogonal by Löwdin's method, and our own script averages over energy, so counts and shares are approximate.", "A shell's centre is the mean energy of the middle 80% of its filled states, over all its element's atoms, and its marks are the means around their 10% and 90% points. Its count includes its share of the bonds, so a formally empty shell has one too.", "Energies are from the Fermi level, and states are counted down to −12 eV, or −17 for Hf 5d and Ta 5d. A shell may have gaps between its marks, so its centre is a mean and needn't be a level. Weight in a distant band can pull a mark far out, and the centre too.", "Densities of states are of both spins, and are converged to about 5%, except beside narrow peaks and in dips. Those at the Fermi level are averaged over about 0.1 eV, so beside a steep edge they take in its tail.", "The rest of the states lies in shells that aren't named, such as most elements' outer s, or in no orbital, as between the atoms. Most metals' empty p shells aren't projected on, so their neighbours' counts and shares take in part of that weight.", "These states are calculated without spin–orbit coupling, which would split Hf 5d, Ir 5d and Ta 5d."], "structure": {"cell": {"a": 2.903, "c": 19.085}, "sites": [["Hf", "1a", 0, 0, 0], ["Ta", "2g", 0, 0, 0.2006], ["Ta", "2g", 0, 0, 0.4003], ["Ir", "1d", 0.5, 0.5, 0.5], ["Ir", "2h", 0.5, 0.5, 0.1028], ["Ir", "2h", 0.5, 0.5, 0.3001]], "relaxed_in": "r²SCAN", "starting_structure": "a calculated one from the Alexandria database"}, "values": {"filled_shells": {"Hf 5d": {"electrons_per_atom": 3.1, "centre_eV": -3.08, "lower_mark_eV": -5.7, "upper_mark_eV": -0.5}, "Ta 5d": {"electrons_per_atom": 3.9, "centre_eV": -3.01, "lower_mark_eV": -5.8, "upper_mark_eV": -0.4}, "Ir 5d": {"electrons_per_atom": 7.9, "centre_eV": -3.43, "lower_mark_eV": -5.5, "upper_mark_eV": -1.3}}, "states_at_the_fermi_level_per_eV_per_atom": 0.71, "mean_states_per_eV_per_atom_in_ranges_from_the_fermi_level": {"−1.5 to 0 eV": 0.78, "−0.3 to 0 eV": 0.77, "0 to 0.3 eV": 0.67, "0 to 1.5 eV": 0.57}, "shares_at_the_fermi_level_percent": {"Ta 5d": 52, "Ir 5d": 26, "Hf 5d": 10, "the rest": 12}, "states_at_the_fermi_level_per_eV_per_atom_of_its_element": {"Hf 5d": 0.74, "Ta 5d": 0.91, "Ir 5d": 0.37}}, "ground_state": {"method": "r²SCAN", "program": "our DFT code", "energy_above_hull_meV_per_atom": 51, "magnetic_order": "none"}, "notes_on_the_results": {"notes": ["Within 1.5 eV of the Fermi level the density of states, per eV and atom and averaged over about 0.1 eV, is highest (0.90) at −0.70 eV. Within 1.5 eV of the Fermi level it is lowest (0.45) at +1.00 eV."]}, "run_times": {"this_property": ["Our DFT code, r²SCAN single point with density of states (10 atoms, 432 k-points, 2,116-point k-mesh for the density of states): 32 s on 16 vCPUs (Intel Xeon)."]}}